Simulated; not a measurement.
{"formula": "Li2CO3", "space_group": "C2/c", "property": "the formation energy and the cohesive energy", "method": {"name": "the RPA on formation and cohesion, starting from the crystal as relaxed in r²SCAN", "program": "VASP 6.6.1", "as_run": ["VASP calculated the energy by the RPA, with exact exchange, on r²SCAN's orbitals, for the structure that r²SCAN relaxed, and moved no atom."], "by_quantity": ["formation energy, cohesive energy: RPA"], "in_general": "Exact exchange plus correlation in the random-phase approximation (RPA), on r²SCAN's orbitals, for the relaxed crystal, its elements and most free atoms, without vibrations. It takes metals and magnets. In our tests it missed 41 measured formation enthalpies by 0.05 eV per atom on average, and r²SCAN by 0.07. Twelve light insulators' cohesive energies were 0.1 to 0.4 eV per atom below the measurements in Goldzak et al. (2022). VASP gives the exchange and correlation energies. In a second check, our DFT code repeats them for the crystal and most elements, but no free atom. Our own scripts combine and extrapolate runs with several cutoffs, k-meshes, boxes and frozen cores.", "caveats": ["In our tests the RPA bound most nonmagnetic oxides and fluorides too weakly, usually by under 0.1 eV per atom, and at worst by about 0.2.", "The error is judged from the changes with the k-mesh and from tests against a second program. The cohesive energy's error also has an allowance for the free atoms, which is largest, and partly a guess, for an open d shell. Both errors leave out the RPA's own error.", "The RPA's orbitals, r²SCAN's and not PBEsol's, were chosen here partly because they matched measured energies and volumes slightly better, in tests that may have included this crystal."]}, "notes": ["VASP calculated the energy by the RPA, with exact exchange, on r²SCAN's orbitals, for the structure that r²SCAN relaxed, and moved no atom.", "The error is judged from the changes with the k-mesh and from tests against a second program. The cohesive energy's error also has an allowance for the free atoms, which is largest, and partly a guess, for an open d shell. Both errors leave out the RPA's own error. Between two forms of one formula the elements cancel, which usually leaves an error of 0.01 to 0.025 eV per atom. The calculations went as far as 36 k-points for Li₂CO₃."], "structure": {"cell": {"a": 8.311, "b": 4.971, "c": 6.13, "beta": 114.1}, "sites": [["Li", "8f", 0.1971, 0.0522, 0.3369], ["C", "4e", 0, 0.5659, 0.25], ["O", "4e", 0, 0.8219, 0.25], ["O", "8f", 0.1468, 0.4352, 0.3136]], "relaxed_in": "r²SCAN", "starting_structure": "a measured one from the Crystallography Open Database"}, "values": {"formation_energy_by_the_RPA_in_eV_per_atom": -2.05, "cohesive_energy_by_the_RPA_in_eV_per_atom": 4.94}, "notes_on_the_results": {"notes": ["Formation energy by the RPA: −2.05 ± 0.03 eV per atom, from bcc Li (space group Im-3m), graphite (space group P6_3/mmc) and O₂ molecules, whose energies were found beforehand. Solid Li and C are as r²SCAN+rVV10 relaxed them.", "r²SCAN itself gives a formation energy of −2.024 eV per atom. In our tests the RPA bound most nonmagnetic oxides and fluorides too weakly, usually by under 0.1 eV per atom, and at worst by about 0.2.", "Cohesive energy by the RPA: 4.94 ± 0.05 eV per atom, from free atoms, without zero-point motion. For comparison, it gives 1.43 for bcc Li, 7.10 for graphite and 2.46 for O₂ molecules, in eV per atom.", "r²SCAN itself gives a cohesive energy of 5.24 eV per atom. On the same structure as the RPA, exact exchange alone gives 3.4 eV per atom."], "on_the_method": {"uncertainty_of_the_calculation": {"formation energy": "0.03 eV per atom", "cohesive energy": "0.05 eV per atom"}}}, "run_times": {"this_calculation": ["Choice of k-meshes: 1 s on 4 vCPUs (Intel Xeon).", "VASP, r²SCAN ground state, 4 runs (12 atoms): from 18 s (18 k-points) to 2.9 min (864 k-points) on 16 vCPUs, summing to 4.0 min.", "VASP, RPA@r²SCAN total energy with its ground state (12 atoms, 4 k-points, 540 eV cutoff, all bands, 360 eV response cutoff): 11 min on 16 vCPUs (AMD EPYC).", "VASP, RPA@r²SCAN total energy at reduced cutoffs with its ground state, 2 runs (12 atoms, 400 eV cutoff, bands to 220 eV, 150 eV response cutoff): 41 s (4 k-points) and 3.9 min (18 k-points) on 16 vCPUs.", "VASP, RPA@r²SCAN total energy at reduced cutoffs with its ground state (12 atoms, 36 k-points, 400 eV cutoff, bands to 220 eV, 150 eV response cutoff): 7.1 min on 32 vCPUs (AMD EPYC).", "Together these used 9.0 vCPU-hours."]}}